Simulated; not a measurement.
{"reaction": "[Co(H₂O)₆]³⁺ + C₂H₃O₂⁻ ⇌ [Co(C₂H₃O₂)(H₂O)₅]²⁺ + H₂O", "what": "Binding of C₂H₃O₂⁻, to give Co(III) with 1 × acetate, at a net charge of +2", "ligand": {"name": "acetate", "as_a_neutral_molecule": "C₂H₄O₂", "SMILES_without_its_movable_protons,_and_with_its_donors_numbered": "[O-:1]C(C)=[O:2]"}, "about": "An equilibrium in water at 25 °C and infinite dilution, of the sort that decides what wet etches, cleans and polishes dissolve and keep in solution. A complex here has one central atom, and is given in its lowest form found, with whatever number of bound waters that has. Ions and ligands are crossed to fill series, so many of these species would really precipitate, polymerise or react further, or form too slowly to be seen, and none of that is considered.", "series": ["Binding of C₂H₃O₂⁻, to give M(III) with 1 × acetate, at a net charge of +2", "Binding of L, with a charge of −1, to give Co(III) with 1 × L, at a net charge of +2", "Binding of C₂H₃O₂⁻, to give Co(III) with n × acetate, at a net charge of +3 − n"], "method": {"solvent": "There are two models of the water, both inside a continuum. The fuller one gives each solute 12 explicit outer waters, beyond any that are bound to its centre. The other has no outer waters. The continuum has no hydrogen bonds, and hydrates small or highly charged ions too weakly, so without outer waters a reaction that neutralises charge is often too favourable by many powers of ten.", "structures": "The learned potential OrbMol-v2, with a cheap continuum and corrections from DFT, searched the number of bound waters, the donors, the protons' places, the shape and the conformation. The lowest forms were then relaxed in B3LYP-D4 by PySCF, in C-PCM water with SMD's radii, with def2-SVP on H to F, def2-TZVP on heavier atoms (less the main groups' f functions), and diffuse functions on N, chalcogens and halogens. They were ranked by their free energy in ωB97M-V, the main method, less 8 kJ/mol for each bound water, which is our estimate of its gain from outer waters. The lowest was given outer waters, as were any close second and any likely form with one or two more bound waters, which may last only among outer ones. The lowest of those was then taken, by that method and the potential's vibrations, or by DFT's own where those were in doubt. It's used in every method. The model with no outer waters uses the form from which that cluster was begun, which needn't be its own lowest. Except under its clusters, a species is described below as it is with no outer waters.", "outer_waters": "The learned potential searched about 250 arrangements of the outer waters on that form, and B3LYP-D4 relaxed the whole of the likeliest cluster in which the solute keeps its protons and ligands. Its vibrations are from one-sided differences of DFT's forces, less the potential's estimate of their anharmonic error. A solute X has the chemical potential of X(H₂O)₁₂, less that of (H₂O)₁₂ at a twelfth of the liquid's concentration. One minimum so stands for the liquid's many arrangements. Bound waters may come off as it relaxes, which leaves more than 12 outer ones, and those further ones are subtracted at water's own chemical potential. The solute's conformation isn't searched again among the waters, so it may keep an inner hydrogen bond that they would really open. A free ligand, or an ion with only water's ligands, usually has the mean of two or three independent searches. Any CCSD(T) value with outer waters is ωB97M-V's, plus what CCSD(T) changes in the reaction without them, in which each proton is for this counted as H₃O⁺ less H₂O. There is none if a species has another form among the waters.", "free_energies": "All methods share the terms for nuclear motion: a rigid rotor with B3LYP-D4's unscaled harmonic vibrations, from differences of its forces, with Grimme's free-rotor entropy for modes under about 100 cm⁻¹. Small imaginary wavenumbers, which waters' nearly free turns often give, count as real. The terms include the spin's multiplicity and the symmetry number, which for a complex and its clusters is that of its donors on the nearest ideal polyhedron, halved if it's chiral and its ligand isn't. A linear complex has the whole molecule's, if that is larger. Other forms, conformers and orbital degeneracy aren't counted. Solutes are at 1 mol/L, and water is the pure liquid.", "stand_ins": "So it searched again, with a closed-shell element standing in for the centre, for the forms of [Co(C₂H₃O₂)(H₂O)₅]²⁺. DFT relaxed both results with the real element, and the second was taken if it was clearly lower or a new form.", "energies": "Final energies are single points by PySCF, in the def2-TZVPD basis with density fitting, in SMD's continuum of water at 25 °C, with SMD18's radii for Br and I and at least 2 Å for each metal. Elements past Kr have def2's scalar-relativistic core potentials, and there is no other relativity, no spin–orbit coupling and no counterpoise correction. The second continuum is C-PCM, with 1.2 times the van der Waals radii (1.32 Å for H, and at least 2.4 Å for metals) and no surface tensions. The values in a vacuum are on the same structures. There most ions with two or more negative charges don't bind their last electrons, which only the basis holds in. CCSD(T) is a composite estimate of its basis limit in a vacuum, with ωB97M-V's solvation energy added: Hartree–Fock in quadruple zeta, MP2's correlation extrapolated from triple and quadruple zeta (both by PySCF), and Psi4's DLPNO-CCSD(T) less its local MP2 in triple zeta, with its normal cut-offs, but for a tight one on pairs and looser ones on triples. The bases are jun-cc-pV(n+d)Z for H, B to F and Al to Cl, cc-pwCVnZ for the d block, and aug-cc-pwCVnZ less its highest diffuse shell for the heavier p block, with core potentials from Cu on. The d block's outer cores and the heavier p block's d shells are correlated, and other cores are frozen. On 14 small reactions of ours, the local approximation was 0.014 eV (0.6% of their mean size) from canonical CCSD(T) on average, and at most 0.04 eV (3%), and bound every complex a little too weakly. ωB97M-V was repeated in def2-QZVPPD, as a check of the basis. Psi4 repeated ωB97M-V as a second code, with PCMSolver's IEF-PCM on the same spheres, in the median of five tilings. It began from PySCF's orbitals in a small basis, and took from PySCF SMD's surface tensions and any core potentials' integrals.", "water": "With outer waters, a water molecule's chemical potential is the step from (H₂O)₁₂ to (H₂O)₁₃, by the means of about 16 searches of each. Without them, it's that of one molecule in the continuum, at 55.34 mol/L.", "properties": "Charges, spins and Wiberg's bond orders are of ωB97M-V's orbitals in SMD, in intrinsic atomic orbitals that are built on the free atoms' Hartree–Fock orbitals. The frontier levels are that calculation's too, where the lowest empty one is often a diffuse state, and the dipole is about the centre of mass.", "tests": "Of 464 species that were searched again with twice the starts, 13 came out over 14 kJ/mol lower with outer waters, which is 2.5 powers of ten in a constant, and 13 as much higher. The largest fall was 25 kJ/mol. Of 925 searches of outer waters on ions that had several, 1 ended over 25 kJ/mol above their middle one, or the lower of two. Such a stray is left out, but wouldn't be noticed in a complex with a ligand, which nearly always has only one. In 189 reactions with no outer waters, ωB97M-V/def2-QZVPPD was 2.9 kJ/mol from the main method on average (4.2% of their free energies' mean size). In 189 reactions with no outer waters, ωB97M-V by Psi4 was 0.9 kJ/mol from the main method on average (1.3% of their free energies' mean size).", "runs": "The runs below include those on rival forms, whose warnings needn't apply to the forms that are used."}, "doubts": ["Some of these results are doubtful; see the notes after them."], "results": [{"model": "with 12 outer waters", "equation": "[Co(H₂O)₆]³⁺ + C₂H₃O₂⁻ ⇌ [Co(C₂H₃O₂)(H₂O)₅]²⁺ + H₂O", "known_error": "Against 553 binding constants that were measured, or follow from measured constants, ωB97M-V's values with 12 outer waters were 2.5 powers of ten off on average (50% of their mean size), with a mean error of +1.8. The other methods' average misses were: PBE0-D3(BJ) 3.3, r²SCAN-D4 2.9, CCSD(T) 2.5 (on 131). Between like-charged cases that differ only in the ion or the ligand, the 2741 changes were off by 67% of their measured mean size, and 92% of the 1754 of a power of ten or more had the right sign. Within one oxidation state, the 2708 changes were off by 67% of their measured mean size, and 92% of the 1736 of a power of ten or more had the right sign. The check of ωB97M-V, whose marks were 2 powers of ten, 50% and 85%, was missed. For the 270 with a ligand that we class, like this one, as binding by one donor, the mean error was +0.3, with a standard deviation of 1.9. For the 51 with this case's charges, the mean error was +0.3, with a standard deviation of 2.1. For the 2 with this ion, the mean error was +4.0. For the 17 with this ligand, the mean error was +0.6, with a standard deviation of 1.3.", "scatter": "Independent searches of one solute's outer waters scatter by about 6 kJ/mol, which here is a standard deviation of about 1.3 in the value.", "log₁₀ K of binding": {"ωB97M-V": 5.0, "PBE0-D3(BJ)": 5.3, "r²SCAN-D4": 5.8, "CCSD(T)": 6.9}, "agreement": "The 4 methods agree in sign, and span 1.9, or 38% of ωB97M-V's value. They share the structures and the model of the water, whose errors aren't in that spread."}, {"model": "with no outer waters", "equation": "[Co(H₂O)₆]³⁺ + C₂H₃O₂⁻ ⇌ [Co(C₂H₃O₂)(H₂O)₅]²⁺ + H₂O", "known_error": "Against 553 binding constants that were measured, or follow from measured constants, ωB97M-V's values with no outer waters were 9.3 powers of ten off on average (185% of their mean size), with a mean error of +9.3. The other methods' average misses were: PBE0-D3(BJ) 10.0, r²SCAN-D4 10.1, LC-ωPBE-D3(BJ) 10.4, CCSD(T) 9.1 (on 188). Between like-charged cases that differ only in the ion or the ligand, the 2741 changes were off by 121% of their measured mean size, and 93% of the 1754 of a power of ten or more had the right sign. Within one oxidation state, the 2708 changes were off by 120% of their measured mean size, and 93% of the 1736 of a power of ten or more had the right sign. The check of ωB97M-V, whose marks were 2 powers of ten, 50% and 85%, was missed. For the 270 with a ligand that we class, like this one, as binding by one donor, the mean error was +6.9, with a standard deviation of 5.1. For the 51 with this case's charges, the mean error was +10.5, with a standard deviation of 5.4. For the 2 with this ion, the mean error was +27.5. For the 17 with this ligand, the mean error was +5.8, with a standard deviation of 2.4.", "log₁₀ K of binding": {"ωB97M-V": 17.3, "PBE0-D3(BJ)": 18.5, "r²SCAN-D4": 19.6, "LC-ωPBE-D3(BJ)": 17.7, "CCSD(T)": 19.2}, "agreement": "The 5 methods agree in sign, and span 2.3, or 13% of ωB97M-V's value. They share the structures and the model of the water, whose errors aren't in that spread.", "in_another_continuum": {"ωB97M-V in C-PCM": 28.6}, "repeats": {"ωB97M-V": 17.31, "ωB97M-V/def2-QZVPPD": 17.08, "ωB97M-V by Psi4": 16.22}}], "free_energy's_parts_kJ_per_mol": {"ωB97M-V energy in a vacuum": -1474.5, "ωB97M-V SMD solvation": 1365.3, "B3LYP-D4 nuclear motion, with spin and symmetry": 10.4, "total with no outer waters": -98.8, "ωB97M-V change to the model with outer waters": 70.4, "total with 12 outer waters": -28.4}, "species": [{"species": "[Co(H₂O)₆]³⁺", "spin": "singlet", "spins_tried": ["singlet", "quintet"], "coordination_number": 6, "shape": "octahedral", "bonds_to_the_centre": [{"donor": "H₂O", "B3LYP-D4_lengths_Å": [1.91, 1.91, 1.911, 1.911, 1.911, 1.911], "ωB97M-V_bond_orders": [0.37, 0.37, 0.37, 0.37, 0.37, 0.36]}], "ωB97M-V_charges_e": {"Co": 1.54, "H₂O, on average": 0.24}, "most_positive_proton": {"on": "O", "ωB97M-V_charge_e": 0.46, "B3LYP-D4_bond_length_Å": 0.976}, "ωB97M-V_levels_eV": {"highest filled": -13.419, "lowest empty": -1.628}, "ωB97M-V_dipole_D": 0.04, "ωB97M-V_SMD_solvation_energy_kJ_per_mol": -2060.3, "CCSD_T1_diagnostic": 0.0243, "B3LYP-D4_zero_point_energy_kJ_per_mol": 414.8, "B3LYP-D4_symmetric_stretch_of_the_bonds_to_the_centre_cm⁻¹": 479, "symmetry_number": 24, "searched": {"relaxations by the learned potential": 660, "constitutions ranked by DFT": 13, "forms that DFT began to relax": 17}, "other_forms": [{"form": "[Co(H₂O)₆]³⁺", "spin": "quintet", "shape": "octahedral", "donors": {"H₂O": 6}, "free_energy_above_it_with_no_outer_waters_kJ_per_mol": {"ωB97M-V": 48.0, "PBE0-D3(BJ)": 7.3, "r²SCAN-D4": 40.2, "LC-ωPBE-D3(BJ)": 44.9}}], "its_clusters_with_outer_waters": [{"hydrogen_bonds_given_to_the_outer_waters": 12, "hydrogen_bonds_taken_from_them": 1, "ωB97M-V_charge_on_them_e": 1.0, "B3LYP-D4_bonds_to_the_centre_Å": {"H₂O": [1.903, 1.908, 1.917, 1.922, 1.932, 1.935]}, "ωB97M-V_chemical_potential_less_that_with_no_outer_waters_kJ_per_mol": -106.9}, {"hydrogen_bonds_given_to_the_outer_waters": 12, "hydrogen_bonds_taken_from_them": 2, "ωB97M-V_charge_on_them_e": 1.0, "B3LYP-D4_bonds_to_the_centre_Å": {"H₂O": [1.906, 1.911, 1.916, 1.928, 1.935, 1.939]}, "ωB97M-V_chemical_potential_less_that_with_no_outer_waters_kJ_per_mol": -105.2}, {"hydrogen_bonds_given_to_the_outer_waters": 12, "hydrogen_bonds_taken_from_them": 0, "ωB97M-V_charge_on_them_e": 1.06, "B3LYP-D4_bonds_to_the_centre_Å": {"H₂O": [1.906, 1.91, 1.916, 1.918, 1.925, 1.927]}, "ωB97M-V_chemical_potential_less_that_with_no_outer_waters_kJ_per_mol": -120.7}]}, {"species": "C₂H₃O₂⁻", "spin": "singlet", "ωB97M-V_most_negative_donor's_charge_e": -0.8, "ωB97M-V_levels_eV": {"highest filled": -9.431, "lowest empty": 1.207}, "ωB97M-V_dipole_D": 5.56, "ωB97M-V_SMD_solvation_energy_kJ_per_mol": -301.2, "CCSD_T1_diagnostic": 0.0168, "B3LYP-D4_zero_point_energy_kJ_per_mol": 126.5, "symmetry_number": 1, "searched": {"relaxations by the learned potential": 132, "constitutions ranked by DFT": 1, "forms that DFT began to relax": 1}, "its_clusters_with_outer_waters": [{"hydrogen_bonds_given_to_the_outer_waters": 0, "hydrogen_bonds_taken_from_them": 5, "ωB97M-V_charge_on_them_e": -0.38, "ωB97M-V_chemical_potential_less_that_with_no_outer_waters_kJ_per_mol": -10.3}, {"hydrogen_bonds_given_to_the_outer_waters": 0, "hydrogen_bonds_taken_from_them": 6, "ωB97M-V_charge_on_them_e": -0.39, "ωB97M-V_chemical_potential_less_that_with_no_outer_waters_kJ_per_mol": -15.6}, {"hydrogen_bonds_given_to_the_outer_waters": 0, "hydrogen_bonds_taken_from_them": 5, "ωB97M-V_charge_on_them_e": -0.39, "ωB97M-V_chemical_potential_less_that_with_no_outer_waters_kJ_per_mol": -14.6}]}, {"species": "[Co(C₂H₃O₂)(H₂O)₅]²⁺", "spin": "singlet", "spins_tried": ["singlet", "quintet"], "coordination_number": 6, "shape": "octahedral", "opposite_each_other": ["H₂O and H₂O", "H₂O and H₂O", "H₂O and carboxyl O of C₂H₃O₂"], "bonds_to_the_centre": [{"donor": "carboxyl O of C₂H₃O₂", "B3LYP-D4_lengths_Å": [1.874], "ωB97M-V_bond_orders": [0.47]}, {"donor": "H₂O", "B3LYP-D4_lengths_Å": [1.901, 1.918, 1.921, 1.932, 1.947], "ωB97M-V_bond_orders": [0.41, 0.35, 0.35, 0.33, 0.3]}], "ωB97M-V_charges_e": {"Co": 1.5, "C₂H₃O₂": -0.5, "H₂O, on average": 0.2}, "most_positive_proton": {"on": "O", "ωB97M-V_charge_e": 0.455, "B3LYP-D4_bond_length_Å": 0.975}, "ωB97M-V_levels_eV": {"highest filled": -10.958, "lowest empty": -1.095}, "ωB97M-V_dipole_D": 14.52, "ωB97M-V_SMD_solvation_energy_kJ_per_mol": -965.4, "CCSD_T1_diagnostic": 0.0272, "B3LYP-D4_zero_point_energy_kJ_per_mol": 476.8, "symmetry_number": 4, "searched": {"relaxations by the learned potential": 528, "constitutions ranked by DFT": 32, "forms that DFT began to relax": 27}, "other_forms": [{"form": "[Co(C₂H₃O₂)(H₂O)₄]²⁺", "spin": "singlet", "shape": "octahedral", "donors": {"carboxyl O of C₂H₃O₂": 2, "H₂O": 4}, "free_energy_above_it_with_no_outer_waters_kJ_per_mol": {"ωB97M-V": 8.8, "PBE0-D3(BJ)": 11.5, "r²SCAN-D4": 11.7, "LC-ωPBE-D3(BJ)": 6.3}}, {"form": "[Co(C₂H₄O₂)(OH)(H₂O)₄]²⁺", "spin": "quintet", "shape": "octahedral", "donors": {"carboxyl O of C₂H₄O₂": 1, "H₂O": 4, "OH": 1}, "the_ligands'_movable_protons_are_on": {"carboxyl O": 1}, "free_energy_above_it_with_no_outer_waters_kJ_per_mol": {"ωB97M-V": 38.4, "PBE0-D3(BJ)": 6.7, "r²SCAN-D4": 38.1, "LC-ωPBE-D3(BJ)": 35.7}}], "B3LYP-D4_harmonic_wavenumbers_cm⁻¹": "42 50 69 80 126 138 157 170 198 203 221 232 234 248 281 290 320 340 432 446 464 499 506 525 574 615 619 630 671 679 710 788 802 832 845 874 952 1023 1043 1167 1338 1385 1405 1428 1560 1575 1588 1591 1600 1626 2596 3048 3136 3174 3686 3690 3696 3702 3732 3759 3762 3766 3768", "B3LYP-D4_atoms_Å": "Co 0.000 0.000 0.000; O 0.035 -0.923 -1.631; C 1.043 -1.553 -2.150; C 0.712 -2.340 -3.389; O 2.192 -1.540 -1.670; H 0.003 -1.788 -4.021; H 1.627 -2.577 -3.945; H 0.226 -3.278 -3.075; O -0.231 1.032 1.634; O 1.885 0.054 0.240; O 0.018 -1.674 0.942; O -1.923 -0.128 -0.135; O 0.072 1.650 -0.976; H -0.925 0.679 2.220; H 0.580 1.065 2.175; H 2.219 -0.590 -0.494; H 2.237 0.935 0.017; H -0.882 -1.969 1.175; H 0.514 -1.632 1.781; H -2.389 0.724 -0.041; H -2.175 -0.480 -1.009; H -0.490 2.351 -0.595; H -0.210 1.542 -1.903", "its_clusters_with_outer_waters": [{"hydrogen_bonds_given_to_the_outer_waters": 9, "hydrogen_bonds_taken_from_them": 2, "ωB97M-V_charge_on_them_e": 0.71, "B3LYP-D4_bonds_to_the_centre_Å": {"carboxyl O of C₂H₃O₂": [1.899], "H₂O": [1.905, 1.925, 1.927, 1.931, 1.943]}, "ωB97M-V_chemical_potential_less_that_with_no_outer_waters_kJ_per_mol": -63.1}], "the_first_cluster's_B3LYP-D4_atoms_Å": "Co 0.000 0.000 0.000; O 0.145 -1.397 -1.279; C 1.131 -1.704 -2.038; C 0.870 -2.778 -3.059; O 2.260 -1.158 -1.973; H 0.898 -2.312 -4.057; H 1.675 -3.527 -3.017; H -0.106 -3.254 -2.908; O -0.356 1.397 1.285; O 1.859 0.419 -0.014; O 0.410 -1.278 1.380; O -1.895 -0.425 0.066; O -0.328 1.292 -1.391; H -0.745 1.050 2.141; H 0.464 1.881 1.578; H 2.212 -0.130 -0.785; H 2.043 1.379 -0.236; H -0.425 -1.603 1.825; H 0.941 -0.836 2.102; H -2.398 0.426 0.005; H -2.182 -0.950 -0.742; H -1.124 1.811 -1.123; H -0.609 0.845 -2.255; O -5.430 -1.776 -2.376; H -5.778 -1.132 -3.013; H -5.896 -1.577 -1.548; O -1.933 -1.856 2.558; H -2.366 -1.507 1.758; H -1.799 -1.053 3.113; O -1.198 0.118 -3.564; H -1.756 0.708 -4.092; H -1.815 -0.537 -3.157; O 2.565 2.935 -0.443; H 3.325 2.833 -1.081; H 1.903 3.476 -0.900; O -2.729 -1.665 -2.121; H -2.405 -2.574 -2.225; H -3.716 -1.711 -2.217; O 1.888 2.570 2.204; H 2.318 2.848 1.364; H 1.781 3.373 2.736; O -2.033 2.315 5.492; H -2.356 1.907 6.311; H -2.794 2.812 5.152; O 4.574 2.444 -2.149; H 4.231 1.757 -2.775; H 4.844 3.188 -2.709; O -2.794 2.095 -0.453; H -2.887 2.753 0.255; H -3.527 2.265 -1.066; O 3.523 0.509 -3.788; H 4.190 0.011 -4.284; H 3.082 -0.157 -3.216; O -1.079 0.491 3.680; H -0.141 0.317 3.906; H -1.422 1.135 4.347; O 1.672 0.035 3.358; H 1.943 0.913 3.010; H 2.449 -0.337 3.802"}], "notes_on_the_results": {"doubts": ["[Co(H₂O)₆]³⁺: Psi4's energy in water changes by 0.08 eV on another tiling of its cavity."]}, "run_times": ["a search by a learned potential (OrbMol-v2, with a cheap continuum), with single points by B3LYP-D4 in C-PCM water in PySCF, 5 runs (3 to 22 atoms): 18 to 264 s each on 8 vCPUs (AMD EPYC, Intel Xeon).", "relaxation of the likeliest forms by B3LYP-D4 in C-PCM water, in PySCF, 6 runs (19 to 23 atoms): 275 to 2,165 s each on 8 vCPUs (AMD EPYC).", "a search by a learned potential (OrbMol-v2, with a cheap continuum), with single points and forces by B3LYP-D4 in C-PCM water in PySCF, 4 runs (19 to 26 atoms): 164 to 1,392 s each on 8 vCPUs (AMD EPYC, Intel Xeon).", "relaxation of the likeliest forms by B3LYP-D4 in C-PCM water, in PySCF, 2 runs (3 to 7 atoms): 17 to 29 s each on 4 vCPUs (AMD EPYC).", "vibrations by B3LYP-D4 in C-PCM water, in PySCF, 2 runs (3 to 7 atoms): 5 to 31 s each on 4 vCPUs (AMD EPYC).", "def2-TZVPD single points in PySCF, in four functionals in SMD water, and in ωB97M-V also in C-PCM and a vacuum, 19 runs (3 to 23 atoms): 11 to 1,511 s each on 4 vCPUs (AMD EPYC, Intel Xeon).", "vibrations by B3LYP-D4 in C-PCM water, in PySCF, 5 runs (19 to 23 atoms): 277 to 768 s each on 16 vCPUs (AMD EPYC).", "a search of outer waters by a learned potential (OrbMol-v2, with a cheap continuum), 7 runs (43 to 59 atoms): 577 to 1,298 s each on 32 vCPUs (AMD EPYC).", "relaxation with outer waters by B3LYP-D4 in C-PCM water, in PySCF, 7 runs (43 to 59 atoms): 378 to 2,001 s each on 16 vCPUs (AMD EPYC, Intel Xeon).", "vibrations with outer waters by B3LYP-D4 in C-PCM water, in PySCF, 12 runs (43 to 59 atoms): 1,061 to 2,564 s each on 32 vCPUs (AMD EPYC, Intel Xeon).", "def2-TZVPD single points in PySCF, in three functionals in SMD water, 3 runs (55 atoms): 1,227 to 1,646 s each on 16 vCPUs (AMD EPYC).", "def2-TZVPD single points in PySCF, in three functionals in SMD water, 3 runs (43 atoms): 897 to 1,159 s each on 8 vCPUs (AMD EPYC).", "a search by a learned potential (OrbMol-v2, with a cheap continuum and a closed-shell stand-in for the centre), with single points and forces by B3LYP-D4 in C-PCM water in PySCF (23 atoms): 1,026 s on 8 vCPUs (AMD EPYC).", "def2-TZVPD single points in PySCF, in three functionals in SMD water (59 atoms): 902 s on 32 vCPUs (Intel Xeon).", "ωB97M-V/def2-QZVPPD single point in SMD water, in PySCF (19 atoms): 227 s on 8 vCPUs (AMD EPYC).", "ωB97M-V/def2-QZVPPD single point in SMD water, in PySCF, 2 runs (3 to 7 atoms): 8 to 29 s each on 4 vCPUs (AMD EPYC).", "ωB97M-V/def2-QZVPPD single point in SMD water, in PySCF (23 atoms): 230 s on 16 vCPUs (AMD EPYC)."]}